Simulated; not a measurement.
{"material": "amorphous LaAlO₃", "defect": "Nb in place of Al", "method": "These results are calculated by density functional theory, in the hybrid HSE06 unless a key names another functional. The film is modelled by 6 periodic cells, with no surface, which were chosen from 8 for a low energy and a wide gap. First the learned potential PET-MAD-S 1.6 quenched them from the melt at about 60 K/ps, with springs to keep hot anions from pairing. r²SCAN then aged each by keeping whichever of over 100 local disturbances lowered it, and r²SCAN+rVV10 relaxed it to zero stress. Plain r²SCAN then relaxed its atoms once more. Each site is a random Al atom of a cell. The film only relaxes about the defect, and isn't melted or annealed with it, so an impurity that was there during growth may be bonded otherwise. Our plane-wave PAW DFT code relaxed each charge at fixed volume and spin, first in r²SCAN (500 eV) from distorted starts and from the neighbouring charges' structures, and then in HSE06 (450 eV) from the best of those, at the k-point (¼, ¼, ¼), with Γ too for the band edges. Spin–orbit coupling and zero-point motion are left out. Charged cells have Kumagai and Oba's correction, and vertical levels that of Gake et al., both in our own code, with the film's dielectric constants from perturbation theory in r²SCAN, at Γ in one to three of its cells.", "known_error": "In our tests, mostly on vacancies, H and main-group guests in oxides and nitrides, a site's thermodynamic level in HSE06 moved by 0.05 eV in VASP at the same structures (root mean square), by 0.2 in a cell four times as large, and by 0.2 with 60% more starts, which moved a mean of six sites by 0.1. Most hardly moved, and a few by 1 eV or more. Those starts moved HSE06's vertical levels by 0.4 eV, and formation energies in both HSE06 and r²SCAN by 0.2, apart from two sites in Si₃N₄. Where we compared them, HSE06's gaps of such cells lay from about 1.5 eV under measured ones (SiO₂ and AlN) to about 1 over (Nb₂O₅), so whether a level near an edge is in a real film's gap isn't settled.", "check_against_measurements": "In HSE06, eleven vertical levels in amorphous oxides were 0.9 eV from measured absorption, photoemission and detrapping energies (root mean square), which misses our bar of 0.6, though an absorption also has the attraction that these leave out. The error in a change was 1.2 eV, against 2.1 for predicting none. HSE06's thermodynamic levels in two silicate glasses failed against redox potentials in melts: under 80% of pairs were in order, and changes were worse than predicting none. A melt compensates each charge and these cells don't, and the errors follow the defect's charge, by about 1 eV for each unit.", "definitions": "A level is the Fermi level at which two relaxed charges are equal in energy, whatever barrier lies between them. A vertical level keeps the atoms of its first charge, and has no attraction between electron and hole. Each method's edges are its own highest filled and lowest empty levels of the same cell with nothing added. They can be tail states, and they and the film's own traps can lie on the miscoordinated atoms that a fast quench leaves. U is the level at which a charge gains an electron less that at which it loses one. It is given only at sites where every carrier is on or beside the defect, and the spin on the Nb changes in both steps with no bond between anions made or broken, so its mean needn't be the difference of the mean levels. A carrier counts as spread if under about half of it lies in a sphere of 15 atoms' volume. So small a cell can't hold a shallow, hydrogen-like state. A state with no unpaired electron is spin-restricted. Each method has its own state of each charge, which is the lowest that it found, except that one with a spread carrier has to be 0.7 eV lower to count, and one with a carrier trapped elsewhere 0.5 eV. Charges that weren't tried can be lower, as the film itself can trap further carriers. A bond is any contact within 0.45 Å of the covalent radii's sum that no third atom bridges at over 80°. Formation energies have the Fermi level at the method's own valence edge, and exchange atoms with bcc Nb and fcc Al. They leave out what the glass itself gained, where undoing the defect shows a gain. If the Nb held all the change, its formal valence would be the charge plus 3. An atom's spin or share is that in its Voronoi cell.", "charges_tried": ["+2", "+1", "0", "−1"], "site": "6 of 6", "place_angstrom": [9.94, 8.57, 10.46], "bonds_of_the_Al_that_was_there_in_r2scan": "O at 1.71, O at 1.72, O at 1.77, O at 1.79 Å", "the_host_cells_atoms_by_number_of_bonds_in_r2scan": {"Al": {"4": 16, "5": 5}, "La": {"6": 9, "7": 7, "8": 5}, "O": {"3": 21, "4": 41, "5": 1}}, "structure_before_relaxing_made_from_the_r2scan_host": {"lattice_angstrom": [[11.279, -0.109, -0.594], [-0.114, 11.239, 0.121], [-0.589, 0.108, 11.997]], "positions_angstrom": {"Al1": [1.31, 3.86, 5.98], "Al2": [10.45, 3.43, 3.3], "Al3": [5.85, 9.24, 1.19], "Al4": [0.14, 8.69, 5.21], "Al5": [9.59, 3.07, 6.33], "Al6": [3.1, 6.09, 8.29], "Al7": [7.46, 5.96, 12.18], "Al8": [9.51, 1.26, 1.74], "Al9": [6.97, 2.63, 9.95], "Al10": [7.73, 1.95, 4.01], "Al11": [1.02, 6.56, 10.64], "Al12": [4.09, 8.03, -1.28], "Al13": [3.2, 5.83, 5.51], "Al14": [5.57, 4.39, 4.13], "Al15": [6.9, 6.48, 2.33], "Al16": [8.65, 10.23, 0.07], "Al17": [3.39, 0.26, 1.31], "Al18": [0.38, 6.06, 7.49], "Al19": [2.9, 1.43, 7.67], "Al20": [5.07, 5.32, 10.15], "La21": [3.29, 6.24, 1.86], "La22": [3.0, 9.24, 7.44], "La23": [2.47, 3.36, 10.62], "La24": [6.49, 8.39, 9.4], "La25": [5.67, 3.47, 7.23], "La26": [9.36, 8.52, 7.25], "La27": [5.06, 0.09, 10.19], "La28": [9.08, 5.77, 5.07], "La29": [-0.38, 6.76, 2.0], "La30": [3.41, 9.26, 3.7], "La31": [6.19, -0.03, 6.46], "La32": [8.96, 0.56, 8.91], "La33": [5.91, 2.95, 1.12], "La34": [8.55, 9.72, 3.63], "La35": [10.47, 3.39, 11.4], "La36": [0.28, 0.66, 5.88], "La37": [0.44, 10.24, 2.09], "La38": [1.14, 11.13, 10.22], "La39": [2.35, 2.95, 2.93], "La40": [5.87, 7.34, 5.69], "La41": [8.49, 5.42, 9.06], "O42": [10.05, 6.24, 7.57], "O43": [7.8, 10.11, 7.71], "O44": [4.28, 4.52, 11.52], "O45": [10.02, 9.05, 0.05], "O46": [1.57, 4.68, 1.62], "O47": [5.45, 8.87, -0.49], "O48": [0.56, 2.77, 4.67], "O49": [4.42, 1.54, 6.82], "O50": [6.34, 4.17, 9.41], "O51": [10.55, 2.68, 1.72], "O52": [10.29, 0.15, 2.89], "O53": [5.69, 7.78, 2.22], "O54": [6.78, 5.72, 3.92], "O55": [6.08, 1.93, 11.24], "O56": [4.24, 6.98, 9.54], "O57": [7.68, 0.33, 4.65], "O58": [6.68, 1.51, 8.58], "O59": [2.32, 4.55, 4.65], "O60": [10.34, 9.75, 5.46], "O61": [2.46, 0.36, 2.83], "O62": [4.8, 9.48, 5.58], "O63": [2.11, 10.65, 0.44], "O64": [2.74, 9.44, 9.84], "O65": [7.03, 6.85, 7.61], "O66": [8.15, 7.94, 5.11], "O67": [3.2, 1.43, 9.42], "O68": [1.76, 11.21, 7.68], "O69": [3.74, 1.91, 0.81], "O70": [6.9, 5.05, 1.28], "O71": [7.93, 1.84, 2.27], "O72": [5.0, 10.03, 8.38], "O73": [-0.17, 7.5, 11.46], "O74": [1.76, 8.05, 2.31], "O75": [3.71, 7.02, 6.89], "O76": [9.73, 0.44, 0.22], "O77": [6.35, 2.88, 4.53], "O78": [10.95, 4.28, 6.1], "O79": [9.6, 5.23, -0.3], "O80": [10.29, 5.15, 3.21], "O81": [9.19, 2.9, 4.52], "O82": [7.48, 9.91, 1.35], "O83": [4.47, 4.18, 2.79], "O84": [6.51, 6.32, 10.75], "O85": [10.36, 9.87, 9.31], "O86": [1.48, 6.78, 8.87], "O87": [7.29, 10.44, 10.52], "O88": [0.49, 1.96, 10.84], "O89": [10.61, 8.47, 3.05], "O90": [1.66, 9.57, 5.23], "O91": [8.7, 2.83, 9.94], "O92": [10.01, 1.5, 6.92], "O93": [2.48, 7.03, 11.57], "O94": [4.65, 10.42, 1.75], "O95": [8.7, 7.77, 9.56], "O96": [3.88, 4.6, 8.82], "O97": [0.07, 7.25, 6.17], "O98": [4.83, 4.97, 5.63], "O99": [0.63, 4.86, 10.64], "O100": [8.22, 4.0, 6.88], "O101": [8.39, 7.03, 1.53], "O102": [3.68, 6.97, 4.21], "O103": [1.99, 5.31, 6.94], "O104": [1.78, 2.51, 6.96], "Nb105": [9.94, 8.57, 10.46]}}, "gap_in_hse06_ev": 5.2, "gap_in_r2scan_ev": 4.15, "levels": [{"charges": "+2/+1", "above_valence_edge_in_hse06_ev": 3.64, "below_conduction_edge_in_hse06_ev": 1.56, "above_valence_edge_in_r2scan_ev": 2.91}, {"charges": "+1/0", "above_valence_edge_in_hse06_ev": 4.02, "below_conduction_edge_in_hse06_ev": 1.18, "above_valence_edge_in_r2scan_ev": 3.17}, {"charges": "0/−1", "above_valence_edge_in_hse06_ev": 4.52, "below_conduction_edge_in_hse06_ev": 0.68, "above_valence_edge_in_r2scan_ev": 3.74}], "vertical_levels": [{"from_charge": "+2", "to_charge": "+1", "above_valence_edge_in_hse06_ev": 5.02, "below_conduction_edge_in_hse06_ev": 0.18}, {"from_charge": "+1", "to_charge": "+2", "above_valence_edge_in_hse06_ev": 2.02, "below_conduction_edge_in_hse06_ev": 3.19}, {"from_charge": "0", "to_charge": "+1", "above_valence_edge_in_hse06_ev": 2.69, "below_conduction_edge_in_hse06_ev": 2.51}, {"from_charge": "0", "to_charge": "−1", "above_valence_edge_in_hse06_ev": 5.47, "below_conduction_edge_in_hse06_ev": -0.27, "notes_on_hse06": ["Here it lies within the conduction band."]}, {"from_charge": "−1", "to_charge": "0", "above_valence_edge_in_hse06_ev": 3.55, "below_conduction_edge_in_hse06_ev": 1.65}], "u_by_charge_in_hse06_ev": {"+1": 0.38, "0": 0.5}, "states_in_hse06": [{"charge": "+2", "unpaired_electrons": 0, "lowest_of_the_charges_tried_at_fermi_levels": "below 3.64 eV", "formation_energy_in_r2scan_ev": -2.15, "correction_included_in_hse06_ev": 0.74, "bonds_of_the_added_Nb": "O at 1.79, O at 1.83, O at 1.87, O at 1.92, O at 2.25 Å", "unpaired_electrons_tried_in_either_method": [0], "starts": {"HSE06": 1, "r²SCAN": 9}, "largest_force_ev_per_angstrom": 0.024, "relaxed_positions_of_atoms_that_moved_over_0.15_angstrom": {"Al16": [8.69, 10.17, 0.24], "La26": [9.26, 8.45, 7.11], "La29": [-0.41, 6.79, 2.16], "La32": [8.96, 0.63, 8.76], "La37": [0.47, 10.31, 2.29], "La41": [8.47, 5.29, 8.99], "O45": [10.09, 8.97, 0.35], "O53": [5.64, 7.65, 2.08], "O55": [6.13, 1.79, 11.25], "O73": [-0.13, 7.69, 11.28], "O76": [9.76, 0.36, 0.37], "O87": [7.9, 10.0, 10.54], "O94": [4.57, 10.29, 1.74], "Nb105": [9.76, 8.75, 10.47]}}, {"charge": "+1", "unpaired_electrons": 1, "carriers": "on or beside the defect", "lowest_of_the_charges_tried_at_fermi_levels": "above 3.64 eV and below 4.02 eV", "formation_energy_in_r2scan_ev": 0.76, "correction_included_in_hse06_ev": 0.26, "bonds_of_the_added_Nb": "O at 1.86, O at 1.86, O at 1.91, O at 1.95 Å", "atoms_with_most_spin": [{"atom": "Nb105", "spin": 0.68}], "other_minima": [{"uncorrected_energy_over_this_in_hse06_ev": 0.08, "unpaired_electrons": 1}], "unpaired_electrons_tried_in_either_method": [1], "starts": {"HSE06": 2, "r²SCAN": 11}, "largest_force_ev_per_angstrom": 0.039, "relaxed_positions_of_atoms_that_moved_over_0.15_angstrom": {"Al16": [8.61, 10.45, 0.08], "La29": [-0.3, 6.61, 2.17], "La37": [0.57, 10.21, 2.33], "O45": [10.1, 9.39, 0.19], "O46": [1.55, 4.8, 1.78], "O73": [-0.21, 7.33, 11.58], "O76": [9.53, 0.76, 0.1], "O85": [10.32, 10.0, 9.15], "O99": [0.68, 4.79, 10.77]}}, {"charge": "0", "unpaired_electrons": 2, "carriers": "on or beside the defect", "lowest_of_the_charges_tried_at_fermi_levels": "above 4.02 eV and below 4.52 eV", "formation_energy_in_r2scan_ev": 3.93, "bonds_of_the_added_Nb": "O at 1.93, O at 1.95, O at 1.98, O at 2.06, O at 2.40 Å", "atoms_with_most_spin": [{"atom": "Nb105", "spin": 1.16}, {"atom": "O85", "spin": 0.14, "from_the_added_atom_angstrom": 2.1, "bonds": "Nb at 2.06, La at 2.39, La at 2.44, La at 2.46 Å"}, {"atom": "La38", "spin": 0.13, "from_the_added_atom_angstrom": 3.4, "bonds": "O at 2.27, O at 2.32, O at 2.43, O at 2.44, O at 2.59, O at 2.65 Å"}], "other_minima": [{"uncorrected_energy_over_this_in_hse06_ev": 0.23, "unpaired_electrons": 0}], "unpaired_electrons_tried_in_either_method": [0, 2], "starts": {"HSE06": 3, "r²SCAN": 14}, "largest_force_ev_per_angstrom": 0.047, "relaxed_positions_of_atoms_that_moved_over_0.15_angstrom": {"La24": [6.45, 8.28, 9.28], "La26": [9.39, 8.49, 7.08], "La32": [9.31, 0.83, 9.18], "O42": [9.98, 6.18, 7.41], "O43": [7.22, 9.19, 7.19], "O45": [10.02, 9.02, 0.34], "O49": [4.53, 1.54, 7.0], "O58": [6.88, 1.36, 8.69], "O65": [6.74, 6.35, 7.66], "O66": [8.22, 7.8, 4.96], "O76": [9.59, 0.54, 0.12], "O85": [10.3, 9.94, 8.75], "O87": [7.79, 10.11, 10.39], "O88": [0.12, 1.86, 10.68], "O91": [8.68, 2.98, 10.05], "O95": [8.71, 7.73, 9.25], "Nb105": [9.82, 8.83, 10.42]}}, {"charge": "−1", "unpaired_electrons": 1, "carriers": "on or beside the defect", "lowest_of_the_charges_tried_at_fermi_levels": "above 4.52 eV", "formation_energy_in_r2scan_ev": 7.67, "correction_included_in_hse06_ev": -0.07, "bonds_of_the_added_Nb": "O at 1.92, O at 1.99, O at 2.00, O at 2.10, O at 2.44 Å", "atoms_with_most_spin": [{"atom": "Nb105", "spin": 0.74}], "other_minima": [{"uncorrected_energy_over_this_in_hse06_ev": 0.06, "unpaired_electrons": 1}, {"uncorrected_energy_over_this_in_hse06_ev": 0.19, "unpaired_electrons": 3, "carriers": "some trapped elsewhere in the film"}], "unpaired_electrons_tried_in_either_method": [1, 3], "starts": {"HSE06": 3, "r²SCAN": 16}, "largest_force_ev_per_angstrom": 0.028, "relaxed_positions_of_atoms_that_moved_over_0.15_angstrom": {"La24": [6.45, 8.28, 9.28], "La26": [9.37, 8.49, 7.08], "La32": [9.38, 0.77, 9.31], "La35": [10.5, 3.55, 11.49], "La37": [0.47, 10.35, 1.87], "La38": [1.04, 10.98, 10.22], "O42": [9.99, 6.17, 7.43], "O43": [7.17, 9.16, 7.16], "O45": [9.96, 8.95, 0.35], "O49": [4.54, 1.57, 7.0], "O58": [6.9, 1.34, 8.7], "O63": [2.29, 10.72, 0.39], "O65": [6.71, 6.31, 7.64], "O66": [8.2, 7.8, 4.92], "O76": [9.57, 0.51, 0.16], "O85": [10.28, 9.92, 8.66], "O87": [7.74, 10.11, 10.4], "O88": [0.22, 1.93, 10.8], "O91": [8.7, 2.97, 10.07], "O95": [8.68, 7.73, 9.21], "Nb105": [9.82, 8.84, 10.41]}}]}